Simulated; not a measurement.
{"formula": "ZnSnSbP", "space_group": "I2_12_12_1", "property": "second-order optical susceptibility", "method": {"name": "r²SCAN perturbation theory to third order, for the electrons at low frequency with the ions held, on the structure from r²SCAN+rVV10", "program": "The DFT code, with our own scripts for the figures over directions", "known_error": "The error of these figures isn't known, since our tests against measurement counted no such run."}, "notes": ["The response has local fields but no excitons, and keeps r²SCAN's own gap, which is about 0.2 eV on its k-mesh, though a mesh can miss the band edges.", "A direction in square brackets is a lattice vector's.", "If spin–orbit coupling, which this response leaves out, makes the real gap narrower than r²SCAN's is without it, the electrons' response is probably larger, and if it closes or inverts the gap these values don't hold.", "The remaining notes are on the crystal's structure and ground state.", "The ground state's two gaps alone don't show whether spin–orbit coupling has inverted the bands.", "With spin–orbit coupling a gap in r²SCAN+rVV10 is usually too narrow, unless the bands are inverted, so it needn't be nearer the real one than the gap without."], "caution": "Some of these results are doubtful; see the notes after them.", "structure": {"cell": {"a": 5.919, "b": 5.958, "c": 12.005}, "sites": [["Zn", "4c", 0, 0.25, 0.1041], ["Sn", "4c", 0, 0.25, 0.6178], ["Sb", "4a", 0.2104, 0, 0.25], ["P", "4b", 0.25, 0.487, 0]], "relaxed_in": "r²SCAN+rVV10", "starting_structure": "a calculated one from the Open Quantum Materials Database"}, "values": {"powder_d_pm_per_V": null, "largest_d_with_pump_and_harmonic_polarised_alike_pm_per_V": null}, "ground_state": {"method": "r²SCAN+rVV10", "program": "dft", "energy_above_hull_meV_per_atom": 56, "magnetic_order": "none"}, "notes_on_the_results": {"notes": ["This run failed a check, so its figures are only in these notes, as calculated, and aren't given as values. In r²SCAN+rVV10 the gap is only 0.16 eV, under our limit of 0.3 eV, below which a response of third order may be far off. In r²SCAN+rVV10 the least direct gap is only 0.16 eV, under our limit of 0.7 eV, below which a response of third order depends strongly on the gap, and may not be converged.", "d = χ⁽²⁾/2 in pm/V, with x, y and z along a, b and c: d₁₄ = −315, and symmetry gives the rest.", "Kurtz and Perry's root mean square over orientations, as for a powder, is 267 pm/V. With the pump and its harmonic polarised alike, d reaches 364 pm/V, along [221].", "The electrons' refractive index at low frequency is 3.871 for light polarised along a, 3.932 along b and 3.821 along c. Miller's ratio, the powder's d over the cube of the mean susceptibility of 14.0, is 0.097 pm/V. The run bounds its own numerical error at 0.22 pm/V in an entry of d.", "The remaining notes are on the crystal's structure and ground state.", "In r²SCAN+rVV10, a gap as narrow as this crystal's is often half the real one, or less."]}, "run_times": {"this_property": ["r²SCAN DFPT Raman tensors and χ⁽²⁾ with their ground state (8 atoms, 4×4×4 k-mesh, 8×8×8 k-mesh for the density and further k-points of its own for the field's response): 28 min on 16 vCPUs (AMD EPYC)."]}}